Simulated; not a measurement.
{"formula": "Cs2SnAs", "space_group": "Pbcm", "property": "plasma frequency and Fermi velocity", "method": {"name": "r²SCAN+rVV10", "program": "The DFT code and BoltzTraP2 26.3.1", "known_error": "In our tests on 28 metals, its plasma frequencies missed the measured ones by 13% in the median and were mostly too high, most of all in the magnets Fe and FeSn, at 1.7 and 2.6 times the measured."}, "notes": ["The sums over the Fermi surface are at 300 K, without spin–orbit coupling. The plasma frequency is Drude's, unscreened. All electrons are taken to have one mean free path λ, which isn't calculated. Correlations that make electrons heavier are left out."], "caution": "Some of these results are doubtful; see the notes after them.", "structure": {"cell": {"a": 7.077, "b": 13.454, "c": 6.362}, "sites": [["Cs", "4d", 0.1063, 0.1547, 0.25], ["Cs", "4d", 0.3285, 0.4794, 0.25], ["Sn", "4c", 0.6075, 0.25, 0], ["As", "4d", 0.1809, 0.8754, 0.25]], "relaxed_in": "r²SCAN+rVV10", "starting_structure": "a calculated one, made by putting other elements into a structure from the Materials Project or the Crystallography Open Database and relaxing it with the learned potential PET-OMat"}, "values": {"plasma_frequency_eV": 1.72, "rms_fermi_velocity_1e5_m_per_s": 5.28, "resistivity_times_mean_free_path_1e-16_ohm_m2": 105, "lowest_plasma_frequency_eV": 0.47, "highest_plasma_frequency_eV": 2.88, "resistivity_times_mean_free_path_along_best_axis_1e-16_ohm_m2": 41.1, "resistivity_times_mean_free_path_along_worst_axis_1e-16_ohm_m2": 584}, "ground_state": {"method": "r²SCAN+rVV10", "program": "dft", "energy_above_hull_meV_per_atom": 0, "magnetic_order": "none"}, "notes_on_the_results": {"notes": ["The plasma frequency is 2.88 eV along c, 0.61 along b and 0.47 along a, with a root mean square of 1.72. On their own k-mesh, these sums have 0.15 states per eV and atom at the Fermi level.", "The resistivity times λ is 41.1 × 10⁻¹⁶ Ω m² along c, 388 along b and 584 along a, with a harmonic mean of 105.", "These figures aren't quite converged: between the two densest k-meshes that were used, the lowest, the middle and the highest plasma frequency differ by 0.01, 0.03 and 0.13 eV, and their root mean square by 4%.", "A check of the slopes at some points suggests that the interpolation makes the plasma frequency about 5% too low.", "Its free electrons move almost only along one direction. Such a metal often opens a gap by a Peierls distortion, which needs a larger cell or less symmetry than the relaxation allows.", "The remaining notes are on the crystal's structure and ground state.", "The ground state's bands, in r²SCAN+rVV10, touch or overlap only slightly, and that functional can close a real gap."]}, "run_times": {"this_property": ["r²SCAN+rVV10 single point with band energies, 26 runs (16 atoms, 72 k-points): from 11 s (bands at 36 k-points) to 5.5 min (bands at 2,063 k-points) on 16 vCPUs, summing to 61 min.", "BoltzTraP2, band interpolation and Boltzmann transport, 6 runs (16 atoms, 4 bands): from 1 s (75 irreducible k-points) to 45 s (2,925 irreducible k-points) on 4 vCPUs (AMD EPYC), summing to 60 s.", "BoltzTraP2, band interpolation and Boltzmann transport, 2 runs (16 atoms, 4 bands): 3.3 min (7,980 irreducible k-points) and 20 min (16,497 irreducible k-points) on 32 vCPUs (Intel Xeon).", "Together these used 29 vCPU-hours."]}}